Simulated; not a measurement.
{"defect": "a vacancy of O", "place": "4.4 Å into the amorphous GeO₂ from interface 1, Ge(110) under GeO₂", "stack": "GeO₂ on Ge(110)", "series": ["the O vacancy in a stack of GeO₂ on Ge(110), by its depth at interface 1, Ge(110) under GeO₂"], "model": "The clean cell has 202 atoms and is 11.4 × 12.0 Å in the plane. It repeats 16 Å of Ge and 12 Å of amorphous GeO₂, with no vacuum. In the plane the Ge has r²SCAN's lattice constant (a = 5.677 Å). The film is one small, fully bonded network of about 3.7 g/cm³, which stands in for the glass. The channel's atoms with one, two and three bonds to O number 10, 0 and 1 at interface 1, and 10, 0 and 1 at interface 2. The cell is one of 48 networks that were annealed by switching bonds under a model of springs, with four H atoms on chosen sorts of site. The learned potential PET-MAD relaxed the lowest, and r²SCAN chose among eight for a low energy, a clean gap, a small field in the channel and a usual density. The cell was aged until 47 anneals and pushes with PET-MAD proposed nothing that r²SCAN put 0.01 eV lower. r²SCAN then relaxed its atoms and its period. A real interface has many local structures, and this is only one.", "method": "Plane-wave PAW DFT in our DFT code, with waves that fade out about a cutoff of 510 eV and end at 561, the one k-point (¼, ¼, ¼) and 0.01 eV of Gaussian smearing. The meta-GGA r²SCAN and the screened hybrid HSE06 each relaxed all the atoms, at a fixed lattice. The learned potential PET-MAD, which knows no charge, relaxed 48 starts near this site and proposed 15 forms. Rough neutral single points, and then the relaxed states' orbitals, suggested which charges could be stable with the Fermi level between about -1.6 and 1.9 eV on HSE06's scale below. No charge past ±4 was tried, nor past ±2 in a cell that differs from the clean one only by an O atom or an added H. r²SCAN relaxed the likeliest forms, and some that were built by rule, with the charge +2, +1 or 0. In each charge that it held, it also relaxed any new form among the lowest two that another learned potential found from those forms and 32 or more distortions. That search had two rounds, whose starts and forms are counted together, repeats included. The second had more and other distortions, and handed up to twice as many forms to r²SCAN. HSE06 relaxed the lowest of them and further starts, with the charge +2, +1 or 0. Each charge's lowest state was then solved again, in every functional, with a free spin and a search for lower electronic states. A charge counts only if it stays at the defect. Its periodic images are removed by this study's own solution of Komsa and Pasquarello's model, with a Gaussian charge and a fitted dipole between layers of calculated permittivity, lined up at the far atoms. As a check, HSE06 relaxed each state again in a cell of twice the area, without that search. A layer's band edges are calculated apart, in the same functional on a k-mesh, and lined up by the potential at its inner atoms. They are the bulk material's, and lack a thin layer's confinement, though a monolayer's are those of the lone sheet. A crystal's have r²SCAN's shift from spin–orbit coupling, which nothing else has, and a glass's lie in the tails of its bands. No energy has vibrations or temperature.", "known_errors": "Against 10 measured levels of dangling bonds at Si and SiC under SiO₂, HSE06 was 0.58 eV off on average (28% of the gap). That failed our check, as it did no better between like cases than predicting no change. On Si its +1/0 levels were on average 0.31 eV too low (28%), and its 0/−1 levels 0.13 eV too high (12%). On SiC those of a C adatom over a second-layer C, which may not be the measured centre, were 2.01 eV too high (62%). Against 46 measured levels of main-group defects in bulk crystals, placed in the middle of such stacks' channels, HSE06 gave a value for 43, and was 0.13 eV off on average (7% of the gap). That missed our marks, but beat predicting no change between like cases. Against 24 measured levels of transition metals placed likewise, HSE06 was 0.18 eV off on average (13% of the gap). That passed our check. Against 9 measured levels in insulators, which are less surely assigned, HSE06 gave a value for 7, and was 0.54 eV off on average (8% of the insulator's calculated gap), mostly too low. That missed our marks, but beat predicting no change between like cases. Against 36 measured valence offsets at insulators, HSE06 was 0.73 eV off on average (36% of their size), mostly too low. That missed our marks, but beat predicting no change between like cases. HSE06's isotropic hyperfine couplings were a median of 22% from 9 measured ones. That missed our marks, but beat predicting no change between like cases. This stack's HSE06 barrier for holes from Ge into amorphous GeO₂, as a mean over its interfaces, is 0.70 eV (17%) under the median of 3 laboratories' measurements, which span 0.9 eV. A 4×4 k-mesh moved r²SCAN's formation energies of seven defects by up to 0.03 eV (about 1%) in a stack on Si that is 12 Å wide, and a Si vacancy's by 0.18 eV (about 5%) in one of 11 Å. The search for forms had one round unless the method says two, and it can miss a lower one, above all in a glass. After one round, a harder search put some charge over 0.1 eV lower in r²SCAN in 18 of 70 random defects, by 0.55 eV on average (19% of those formation energies) and up to 1.3. After two, a third round did so in 8 of 50 others, by 0.47 eV on average (23% of those formation energies) and up to 1.0. A state with fewer than two unpaired electrons had our DFT code's light search for lower electronic states, and its standard one lowered none of 180 such states. In 139 defects, VASP's r²SCAN levels on the same structures differed by 0.02 eV on average (0.8% of the first layer's HSE06 gap).", "notes": ["The defect may have further levels in its own layer's wider gap, since a charge whose orbital lies in the bands of Ge can't be kept on it here.", "At a level outside the gap of Ge, one of the two charges would in time give its carrier to those bands. It stays at the defect here, since this thin cell's gap is wider or its own atoms hold it."], "conventions": "Edges, levels and orbitals count from each functional's own valence edge of Ge, where that layer comes nearest to the defect. A formation energy has the Fermi level there, and exchanges atoms with O₂ molecules. Atoms keep their numbers in the clean stack. The near atoms' places count from the defect's centre, with z across the layers. Each is at its periodic image nearest that, so a bond may cross the cell's edge. An IAO charge is an atom's charge in our DFT code's intrinsic atomic orbitals. A distortion includes any shift of whole layers against each other, which so small a cell can exaggerate.", "the_site_in_the_clean_stack_in_HSE06": {"atoms": [{"atom": "O165", "bonds_angstrom": ["Ge 1.717", "Ge 1.729"], "bond_angles_degrees": [145.2], "iao_charge": -0.84}], "distances_between_its_neighbours_angstrom": [3.29]}, "band_edges_eV": {"HSE06": {"Ge": {"valence": 0.0, "conduction": 0.67}, "amorphous GeO₂": {"valence": -3.27, "conduction": 1.91}}, "HISS": {"Ge": {"valence": 0.0, "conduction": 0.93}, "amorphous GeO₂": {"valence": -3.75, "conduction": 2.53}}, "TASK": {"Ge": {"valence": 0.0, "conduction": 0.73}, "amorphous GeO₂": {"valence": -2.84, "conduction": 2.39}}, "r²SCAN": {"Ge": {"valence": 0.0, "conduction": 0.26}, "amorphous GeO₂": {"valence": -2.62, "conduction": 1.32}}, "G₀W₀ from HSE06, in the bulk crystal, on HSE06's scale, with no like correction to the defect's levels": {"known_error": "G₀W₀'s edges aren't shown to be better than the hybrids'.", "Ge": {"valence": -0.51, "conduction": 0.27}}}, "lowest held charges as the Fermi level rises through the gap of Ge": {"HSE06": ["0"], "HISS": ["0"], "TASK": ["0"], "r²SCAN": ["0"]}, "charge_transition_levels": [{"charges": "+2/+1", "eV": {"r²SCAN": -0.12}, "against Ge": {"in the gap": ["HSE06", "HISS"], "under the valence edge": ["TASK", "r²SCAN"]}, "in_HSE06": {"both_charges_can_be_the_lowest": false, "mass_weighted_distortion_angstrom_root_u": 15.3, "note": "The two charges differ in their bonds, so the distortion and any relaxation energy include that rebonding, which may have a barrier.", "from the edges of Ge, eV": {"under_conduction": 0.57}, "from the edges of amorphous GeO₂, eV": {"over_valence": 3.37, "under_conduction": 1.81}, "eV in a cell of twice the area": 0.03}}, {"charges": "+2/0", "eV": {"HISS": -0.38, "TASK": -0.99, "r²SCAN": -0.71}, "against Ge": {"under the valence edge": ["HSE06", "HISS", "TASK", "r²SCAN"]}, "in_HSE06": {"both_charges_can_be_the_lowest": true, "mass_weighted_distortion_angstrom_root_u": 22.7, "note": "The two charges differ in their bonds, so the distortion and any relaxation energy include that rebonding, which may have a barrier.", "from the edges of Ge, eV": {"over_valence": -0.52, "under_conduction": 1.19}, "from the edges of amorphous GeO₂, eV": {"over_valence": 2.75, "under_conduction": 2.44}, "eV in a cell of twice the area": -0.59}}, {"charges": "+1/0", "eV": {"HISS": -0.98, "TASK": -1.48, "r²SCAN": -1.3}, "against Ge": {"under the valence edge": ["HSE06", "HISS", "TASK", "r²SCAN"]}, "in_HSE06": {"both_charges_can_be_the_lowest": false, "mass_weighted_distortion_angstrom_root_u": 14.9, "note": "The two charges differ in their bonds, so the distortion and any relaxation energy include that rebonding, which may have a barrier.", "from the edges of Ge, eV": {"over_valence": -1.14, "under_conduction": 1.81}, "from the edges of amorphous GeO₂, eV": {"over_valence": 2.13, "under_conduction": 3.06}, "eV in a cell of twice the area": -1.2}}], "U = E(q+1) + E(q−1) − 2E(q), in eV, by q": {"+1": {"HSE06": -1.24, "HISS": -1.2, "TASK": -0.99, "r²SCAN": -1.18}}, "charge_states": [{"charge": "+2", "formation_energy_eV": {"HSE06": 3.94, "HISS": 4.07, "r²SCAN": 4.44}, "in_HSE06": {"net_spin_moment_mu_B": 0, "atoms": [{"atom": "Ge113", "bonds_angstrom": {"O188": 1.694, "O160": 1.716, "O186": 1.757, "O146": 1.923}, "bond_angles_degrees": [85.2, 104.3, 112.2, 116.6, 119.1, 119.3], "iao_charge": 1.66, "iao_charge_in_the_clean_stack": 1.69}, {"atom": "Ge112", "bonds_angstrom": {"O175": 1.708, "O157": 1.72, "O143": 1.726, "O158": 1.847}, "bond_angles_degrees": [104.8, 105.9, 106.0, 108.4, 114.5, 116.3], "iao_charge": 1.65, "iao_charge_in_the_clean_stack": 1.67}], "distances_across_the_defect_angstrom": {"Ge113–Ge112": 5.48}, "new_bonds_angstrom": {"Ge112–O158": 1.85, "Ge113–O146": 1.92}, "largest_move_of_a_host_atom_angstrom": {"within 5 Å": 1.24, "beyond": 0.69}, "included_correction_for_periodic_images_eV": 0.35, "near_atoms_angstrom": {"O175": [1.01, 0.31, -1.94], "Ge112": [1.05, -1.37, -2.22], "O186": [-2.47, -1.01, 1.04], "O160": [-0.08, -0.77, 2.83], "Ge113": [-1.67, -0.26, 2.41], "O135": [-1.91, 0.51, -2.22], "O143": [1.66, -2.3, -0.91], "O188": [-1.54, 1.42, 2.24], "O157": [-0.52, -1.79, -2.79], "Ge117": [1.71, 1.87, -2.22], "O168": [0.45, 2.96, -1.78], "O189": [3.32, -0.9, 0.96], "O181": [3.04, 1.93, -1.12], "Ge103": [-1.46, -0.48, -3.59], "Ge128": [3.31, -2.07, -0.32], "Ge130": [-2.29, 3.64], "O158": [2.19, -1.57, -3.66], "Ge115": [-1.34, 2.68, 3.45], "O146": [-3.16, -0.91, 3.43]}}, "change of HSE06's formation energy in a cell of twice the area, eV": 0.13, "higher_forms_without_the_electronic_search": {"r²SCAN": [{"eV_higher": 0.72, "net_spin_moment_mu_B": 0, "new_bonds_angstrom": {"Ge89–O135": 1.8, "Ge103–Ge120": 2.43, "Ge112–O158": 1.86, "Ge113–O146": 1.92}, "broken_bonds_angstrom": {"Ge89–Ge103": 3.2, "Ge120–O135": 2.92}}]}}, {"charge": "+1", "formation_energy_eV": {"HSE06": 4.04, "HISS": 4.28, "r²SCAN": 4.31}, "in_HSE06": {"net_spin_moment_mu_B": 1, "atoms": [{"atom": "Ge113", "bonds_angstrom": {"O188": 1.746, "O160": 1.765, "O186": 1.766}, "bond_angles_degrees": [101.6, 108.6, 116.6], "iao_charge": 1.29, "iao_charge_in_the_clean_stack": 1.69}, {"atom": "Ge112", "bonds_angstrom": {"O175": 1.71, "O143": 1.722, "O157": 1.723, "O158": 1.845}, "bond_angles_degrees": [104.1, 104.1, 105.9, 108.7, 116.3, 116.6], "iao_charge": 1.64, "iao_charge_in_the_clean_stack": 1.67}], "distances_across_the_defect_angstrom": {"Ge113–Ge112": 4.24}, "new_bonds_angstrom": {"Ge112–O158": 1.85}, "largest_move_of_a_host_atom_angstrom": {"within 5 Å": 1.06, "beyond": 0.2}, "hirshfeld_spins": {"Ge113": 0.61, "O160": 0.1}, "hyperfine_couplings_MHz": [{"atom": "Ge113", "isotope": "Ge-73", "isotropic": -669.5, "principal_values": [-713.4, -647.7, -647.5]}, {"atom": "O186", "isotope": "O-17", "isotropic": -126.8, "principal_values": [-149.9, -115.4, -115.2]}, {"atom": "O188", "isotope": "O-17", "isotropic": -108.5, "principal_values": [-128.9, -98.5, -98.2]}, {"atom": "O160", "isotope": "O-17", "isotropic": -67.7, "principal_values": [-105.4, -49.5, -48.3]}], "localised_orbitals": [{"eV": -1.55, "spin": "up", "filling": 1.0, "share_on_the_near_atoms": 0.6, "largest_shares": {"Ge113": 0.35, "O160": 0.09, "O186": 0.06, "O188": 0.06}}, {"eV": 0.99, "spin": "down", "filling": 0.0, "share_on_the_near_atoms": 0.52, "largest_shares": {"Ge113": 0.3, "O160": 0.06, "O186": 0.05}}], "included_correction_for_periodic_images_eV": 0.03, "near_atoms_angstrom": {"Ge113": [-0.84, -0.05, 1.36], "O175": [0.99, 0.38, -2.03], "O188": [-1.0, 1.64, 1.79], "O160": [0.14, -0.65, 2.7], "Ge112": [1.07, -1.32, -2.2], "O186": [-2.45, -0.74, 1.19], "O143": [1.69, -2.2, -0.85], "O135": [-1.92, 0.53, -2.18], "O157": [-0.51, -1.77, -2.74], "Ge117": [1.72, 1.94, -2.23], "O168": [0.44, 3.0, -1.8], "O189": [3.4, -0.82, 0.98], "O181": [3.04, 1.95, -1.12], "Ge103": [-1.46, -0.46, -3.54], "Ge128": [3.36, -2.0], "Ge130": [0.24, -2.17, 3.52], "Ge115": [-1.21, 2.63, 3.19], "O158": [2.19, -1.58, -3.64]}}, "change of HSE06's formation energy in a cell of twice the area, eV": 0.06, "higher_forms_without_the_electronic_search": {"r²SCAN": [{"eV_higher": 0.21, "net_spin_moment_mu_B": 1, "new_bonds_angstrom": {"Ge112–O158": 1.86}}]}}, {"charge": "0", "formation_energy_eV": {"HSE06": 2.9, "HISS": 3.3, "r²SCAN": 3.01}, "in_HSE06": {"net_spin_moment_mu_B": 0, "atoms": [{"atom": "Ge113", "bonds_angstrom": {"O188": 1.749, "O186": 1.755, "O160": 1.757, "Ge112": 2.512}, "bond_angles_degrees": [99.4, 104.1, 108.7, 110.5, 114.3, 120.2], "iao_charge": 1.27, "iao_charge_in_the_clean_stack": 1.69}, {"atom": "Ge112", "bonds_angstrom": {"O175": 1.754, "O143": 1.759, "O157": 1.77, "Ge113": 2.512}, "bond_angles_degrees": [96.9, 105.5, 106.4, 108.0, 119.0, 120.1], "iao_charge": 1.28, "iao_charge_in_the_clean_stack": 1.67}], "distances_across_the_defect_angstrom": {"Ge113–Ge112": 2.51}, "new_bonds_angstrom": {"Ge112–Ge113": 2.51}, "largest_move_of_a_host_atom_angstrom": {"within 5 Å": 0.48, "beyond": 0.36}, "included_correction_for_periodic_images_eV": 0.0, "near_atoms_angstrom": {"Ge112": [0.23, -0.87, -0.98], "Ge113": [-0.8, -0.17, 1.2], "O175": [1.0, 0.32, -2.02], "O188": [-0.9, 1.53, 1.62], "O143": [1.44, -2.08, -0.56], "O160": [0.16, -0.74, 2.55], "O186": [-2.42, -0.83, 1.14], "O157": [-0.8, -1.6, -2.22], "O135": [-1.88, 0.78, -2.2], "Ge117": [1.61, 1.92, -2.15], "O168": [0.36, 3.01, -1.66], "O189": [3.39, -0.81, 0.99], "O181": [2.96, 1.96, -1.07], "Ge103": [-1.44, -0.44, -3.4], "Ge128": [3.15, -1.96, -0.29], "Ge115": [-1.15, 2.53, 3.02], "Ge130": [0.23, -2.18, 3.49]}}, "change of HSE06's formation energy in a cell of twice the area, eV": 0.0, "higher_forms_without_the_electronic_search": {"r²SCAN": [{"eV_higher": 1.31, "net_spin_moment_mu_B": 0, "new_bonds_angstrom": {"Ge112–O158": 1.89}}]}}], "to_add_to_HSE06's_formation_energies_eV": {"with O from amorphous GeO₂ that is in equilibrium with the element Ge": -2.42}, "agreement_of_the_functionals": {"formation_energies_of_one_sign": "3 of 3"}, "run_times": ["r²SCAN relaxation in our DFT code, 14 runs (201 to 202 atoms): 109 to 737 s each on 16 vCPUs (AMD EPYC, AMD EPYC 9755, Intel Xeon, Intel Xeon 6975P-C).", "search of the defect's forms with the learned potential PET-MAD, 2 runs (201 atoms): 167 to 276 s each on 16 vCPUs (AMD EPYC, Intel Xeon).", "r²SCAN single point with a search for lower states in our DFT code, 4 runs (201 to 202 atoms): 95 to 350 s each on 32 vCPUs (AMD EPYC, Intel Xeon).", "r²SCAN rough single points on the proposed forms in our DFT code, 4 runs (201 atoms): 86 to 263 s each on 16 vCPUs (AMD EPYC, Intel Xeon).", "relaxations with a learned potential, and not DFT, 6 runs (201 atoms): 3 to 10 s each on one shared H100.", "HSE06 relaxation in our DFT code, 4 runs (201 to 202 atoms): 318 to 703 s each on 32 vCPUs (AMD EPYC, Intel Xeon).", "HSE06 single point with a search for lower states in our DFT code (202 atoms): 50 s on one H200.", "HSE06 single point with a search for lower states in our DFT code, 4 runs (201 atoms): 45 to 129 s each on one H100.", "HISS single point with a search for lower states in our DFT code, 3 runs (201 atoms): 60 to 72 s each on one H100.", "HISS single point with a search for lower states in our DFT code (202 atoms): 68 s on one H200.", "TASK single point with a search for lower states in our DFT code, 3 runs (201 atoms): 13 to 18 s each on one H100.", "TASK single point with a search for lower states in our DFT code (202 atoms): 105 s on 32 vCPUs (AMD EPYC).", "r²SCAN relaxation in our DFT code (202 atoms): 13 s on one H100.", "HSE06 relaxation in our DFT code (404 atoms): 1,584 s on 60 vCPUs (AMD EPYC).", "HSE06 relaxation in our DFT code, 3 runs (403 atoms): 49 to 96 s each on one H100."]}